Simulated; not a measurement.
{"formula": "Nb6InSn", "space_group": "Amm2", "property": "relaxed structure and formation energy", "method": {"name": "r²SCAN", "program": "dft", "known_error": "On alloys and other crystals with few anions or none in our tests, it missed measured formation enthalpies by 0.05 eV per atom and volumes by 1.5% on average. Its competing phases and elements may have used any of our builds. Put on one zero, their energies agreed within 0.13 meV per atom in nine of ten, but about one magnetic run in fifty ended in another state."}, "notes": ["A learned potential took the relaxation's first steps, and DFT finished it. No distortion of lower symmetry was looked for, except any that an order of spins or orbitals brings, so the crystal may be unstable against one.", "The values with spin–orbit coupling rest on a further run, with no atom moved. All the others leave it out.", "The hull is built from a list of measured and predicted phases of these elements, in the same method. Most of those were relaxed by a learned potential and then loosely by DFT, which in a few left the potential's cell as it was.", "In our tests the cohesive energies of 22 transition metals missed by 0.4 eV per atom on average, and a compound carries its elements' errors in proportion.", "The states at the Fermi level are averaged over about 0.1 eV.", "A label such as Nb1 counts that element's sites, in the structure's order.", "The formation energy is relative to bcc Nb, tetragonal In and grey Sn.", "r²SCAN puts grey tin, the reference for Sn, about 0.1 eV per atom too far below white tin, the metal (against the real difference in Mehl et al., arXiv:2010.07168). So a metal's formation energy can be about 0.1 eV too high for each Sn atom, as our fit to measured intermetallics also finds, with a wide scatter. That changes its energy above the hull only where elemental Sn is a competing phase."], "values": {"formation_energy_eV_per_atom": -0.135, "energy_above_hull_meV_per_atom": 21, "cohesive_energy_eV_per_atom": 5.67, "band_gap_eV": 0.0, "states_at_fermi_level_per_eV_per_atom": 0.72, "unenhanced_sommerfeld_coefficient_mJ_per_K2_per_mol_of_atoms": 1.71, "density_g_per_cm3": 8.76, "volume_Å3_per_atom": 18.75, "magnetic_order": "none", "formation_energy_with_spin_orbit_eV_per_atom": -0.137, "band_gap_with_spin_orbit_eV": 0.0, "states_at_fermi_level_with_spin_orbit_per_eV_per_atom": 0.73, "dimensions_of_bonding": 3, "is_polar": true, "nearest_neighbours_Å": {"Nb–Nb": 2.8, "Nb–In": 2.86, "Nb–Sn": 2.87}, "neighbours": {"Nb1": "10 Nb (8 at 2.80 to 3.04 and 2 at 3.54 Å), 2 In at 3.18 Å and 2 Sn at 3.20 Å", "Nb2": "10 Nb (8 at 2.80 to 3.05 and 2 at 3.54 Å), 2 Sn at 3.18 Å and 2 In at 3.21 Å", "Nb3": "8 Nb at 2.80 to 3.24 Å, 2 In at 2.86 and 2.98 Å and 2 Sn at 2.94 Å [anticuboctahedron]", "Nb4": "8 Nb at 2.80 to 3.21 Å, 2 Sn at 2.87 and 2.97 Å and 2 In at 2.93 Å [anticuboctahedron]", "In": "12 Nb at 2.86 to 3.21 Å [anticuboctahedron]", "Sn": "12 Nb at 2.87 to 3.20 Å [anticuboctahedron]"}, "shortest_distances_of_other_pairs_Å": {"In–Sn": 3.82}, "lowest_mixture_of_other_formulas": [{"formula": "Nb3In", "space_group": "P4/mmm", "share_of_atoms": 0.5, "formation_energy_eV_per_atom": -0.085, "structure_is_from": "Alexandria"}, {"formula": "Nb3Sn", "space_group": "Pm-3n", "share_of_atoms": 0.5, "formation_energy_eV_per_atom": -0.226, "structure_is_from": "the Materials Project"}], "energy_above_that_mixture_meV_per_atom": 21}, "structure": {"cell": {"a": 4.817, "b": 6.348, "c": 9.809}, "sites": [["Nb", "2a", 0, 0, 0], ["Nb", "2b", 0.5, 0, 0.2649], ["Nb", "4d", 0, 0.2452, 0.2372], ["Nb", "4e", 0.5, 0.2475, 0.0292], ["In", "2a", 0, 0, 0.4819], ["Sn", "2b", 0.5, 0, 0.7844]], "relaxed_in": "r²SCAN", "before_relaxation": {"source": "a calculated one from the Alexandria database", "space_group": "Amm2", "cell": {"a": 4.82, "b": 6.409, "c": 9.833}, "sites": [["Nb", "2a", 0, 0, 0], ["Nb", "2b", 0.5, 0, 0.2653], ["Nb", "4d", 0, 0.2446, 0.2374], ["Nb", "4e", 0.5, 0.2465, 0.0293], ["In", "2a", 0, 0, 0.4828], ["Sn", "2b", 0.5, 0, 0.7838]]}}, "notes_on_the_results": {"notes": ["Another structure of this formula, one from our own calculations in space group Pm-3, lies 1 meV per atom below the crystal, which counts as a tie, and has nearly the same volume.", "The relaxed crystal is itself among the listed phases, one from Alexandria.", "No lower state came from starting with parallel or opposed spins."]}, "run_times": {"relaxation_and_ground_state": ["The learned potential PET-MAD, first guess at the structure, which DFT may not use (8 atoms): 13 s on 4 vCPUs (Intel Xeon).", "r²SCAN single point, 9 runs (8 atoms): from 17 s (72 k-points, spin-polarised) to 56 s (216 k-points, spin-polarised, light settings) on 4 vCPUs (Intel Xeon), summing to 5.3 min.", "r²SCAN single point, 2 runs (16 atoms, 108 k-points, spin-polarised, light settings): 13 to 23 s each on 16 vCPUs (Intel Xeon).", "r²SCAN relaxation (8 atoms, 240 k-points, 9 steps): 18 s on 16 vCPUs (Intel Xeon).", "r²SCAN single point with band energies (8 atoms, 288 k-points, bands at 250 k-points): 25 s on 16 vCPUs (Intel Xeon).", "r²SCAN single point with density of states (8 atoms, 126 k-points, 1,008-point k-mesh for the density of states): 45 s on 4 vCPUs (Intel Xeon).", "r²SCAN+SOC single point with density of states (8 atoms, 126 k-points, 1,008-point k-mesh for the density of states): 48 s on 16 vCPUs (Intel Xeon).", "Together these used 59 vCPU-minutes."]}}